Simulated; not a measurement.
{"formula": "SrSe2F10", "space_group": "C2/c", "property": "surface energy and band edges", "of": {"face": "(1 1 1)", "termination": "F, with half a plane of F at 0.30 Å, F (out of SeF2) at 0.44 Å, half a plane of F at 0.91 Å, half a plane of F at 1.07 Å, SeF (out of SeF2) at 1.56 Å, half a plane of F at 1.71 Å, Se at 1.82 Å and Sr at 2.17 Å beneath it as cut"}, "method": {"name": "r²SCAN+rVV10 on a slab, with HSE06 for the band edges that are marked so", "program": "dft", "known_error": "In our tests on ten faces, ionisation energies were on average 0.4 eV off in HSE06 and 0.8 in r²SCAN, and up to 1.1 and 1.7 too low (MgO), and seven faces' affinities 0.3 and 0.4 eV off on average, and up to 0.9 and 1.2; the surface energy is untested."}, "notes": ["The band edges are the crystal's own, and leave out the face's states in the gap.", "Layers, chains or molecules can stay where the learned potential left them, with forces under the limit, so the outer atoms' moves are unsure.", "The cut isn't flat, but goes round some atoms.", "The cut breaks 13.3 Sr–F (2.54 to 2.87 Å) bonds per nm², for the two new faces together.", "The slab is bare and stoichiometric. A learned potential (PET-OMat) chose its cut and starting positions, from which r²SCAN+rVV10 relaxed it, with its middle held. A reconstruction may have been missed.", "The remaining notes are on the crystal's structure and ground state.", "The gap of a halide in r²SCAN+rVV10 is typically 25 to 35% too narrow, by our tests."], "caution": "Some of these results are doubtful; see the notes after them.", "values": {"surface_energy_J_per_m2": 0.31, "ionisation_energy_eV": 9.38, "electron_affinity_eV": 4.13, "ionisation_energy_hse06_eV": 10.16, "electron_affinity_hse06_eV": 3.74, "gap_at_face_eV": 4.54, "filled_surface_states_above_valence_top_eV": 0.7, "tensile_surface_stress_averaged_over_directions_N_per_m": 0.1, "outer_atoms_move_out_from_slab_middle_A": {"F": -1.13}}, "structure": {"cell": {"a": 16.661, "b": 4.523, "c": 9.712, "beta": 112.51}, "sites": [["Sr", "4e", 0, 0.0637, 0.25], ["Se", "8f", 0.1533, 0.4407, 0.5654], ["F", "8f", 0.0574, 0.2486, 0.5477], ["F", "8f", 0.0719, 0.4187, 0.8693], ["F", "8f", 0.1092, 0.2809, 0.1559], ["F", "8f", 0.1661, 0.108, 0.462], ["F", "8f", 0.1996, 0.2537, 0.7385]], "relaxed_in": "r²SCAN+rVV10", "starting_structure": "a guess, made by putting other elements into a known structure and scaling its cell", "slab": {"atoms": 130, "thickness_A": 18.8, "surface_cell": {"a": 8.63, "b": 10.71, "gamma": 103.0}}}, "ground_state": {"method": "r²SCAN+rVV10", "program": "dft", "energy_above_hull_meV_per_atom": 0, "magnetic_order": "none"}, "notes_on_the_results": {"notes": ["Relaxing moves F atoms by up to 1.4 Å, so the values are of a face that has rearranged, and may no longer end as it was cut."]}, "run_times": {"this_property": ["The learned potential PET-OMat, first guess at the structure, which DFT may not use (26 atoms): 15 s on 4 vCPUs (Intel Xeon).", "The learned potential PET-OMat, screening and relaxations of candidate slabs, 3 runs (at most 128 atoms): from 3.2 min (1 face) to 12 min (12 faces) on 16 vCPUs (AMD EPYC), summing to 20 min.", "r²SCAN+rVV10 relaxation in a fixed cell, 8 runs (cell with vacuum): from 34 s (78 atoms, 8 k-points, 6 steps) to 1.9 min (78 atoms, 4 k-points, 19 steps) on 16 vCPUs (AMD EPYC), summing to 8.2 min.", "r²SCAN+rVV10 single point, 14 runs: from 6 s (26 atoms, 42 k-points) to 57 s (130 atoms, 10 k-points, cell with vacuum) on 16 vCPUs, summing to 5.6 min.", "r²SCAN+rVV10 single point with band energies, 4 runs (cell with vacuum): from 55 s (78 atoms, 15 k-points, bands at 18 k-points) to 2.7 min (130 atoms, 10 k-points, bands at 14 k-points) on 16 vCPUs (AMD EPYC), summing to 8.0 min.", "r²SCAN+rVV10 single point with band energies, 2 runs (26 atoms, bands at 1 k-point): 19 s (16 k-points) and 27 s (30 k-points) on 4 vCPUs (Intel Xeon).", "HSE06 single point with band energies (26 atoms, 16 k-points, bands at 2 k-points): 13 s on 16 vCPUs (AMD EPYC).", "HSE06 single point, 3 runs (cell with vacuum): from 48 s (52 atoms, 6 k-points) to 3.0 min (78 atoms, 4 k-points) on 16 vCPUs (AMD EPYC), summing to 5.9 min.", "Together these used 13 vCPU-hours.", "These runs were for 4 cuts of its faces together."]}}